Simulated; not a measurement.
{"formula": "WFe4Ge", "space_group": "Imma", "property": "magnetic ground state among collinear orders", "method": {"name": "r²SCAN", "program": "dft", "known_error": "On metals of V to Ni other than oxides and halides in our tests, it told rightly whether a magnet has a net moment or is an antiferromagnet in 82 of 96, made strong magnets' net moments 14% too large on average, and gave moments to 13 of 22 that have no magnetic order. Its competing phases and elements may have used any of our builds. Put on one zero, their energies agreed within 0.13 meV per atom in nine of ten, but about one magnetic run in fifty ended in another state."}, "notes": ["The moments are spins alone, and a site's is that within a sphere whose radius is about 0.4 of its atom's shortest bond.", "A label such as Fe1 counts that element's sites, in the structure's order.", "The values with spin–orbit coupling rest on a further run, with no atom moved and the spins started along c. All the others leave it out.", "r²SCAN puts the magnetic metals Cr, Fe and Co too low in energy beside many of their compounds, so one that has been made can seem unstable, most of all where that element is among its competing phases.", "Plain r²SCAN's moments in the antiferromagnetic metals that we tested were about right where the measured ones are large, but 1 to 2 μB too high where those are about 2 μB or less. Plain r²SCAN also gives moments, small or large, to many metals that have no magnetic order."], "caution": "Some of these results are doubtful; see the notes after them.", "values": {"magnetic_order": "antiferromagnetic", "kind_of_order_is_decided_in_this_method": true, "net_moment_μB_per_formula_unit": 0.0, "site_moments_μB": {"Fe1": [2.52, -2.52], "Fe2": [2.61, -2.61]}, "with_spin_orbit": {"sizes_of_spin_moments_μB": {"Fe": 2.56}}, "without_it_on_the_same_k_points": {"sizes_of_spin_moments_μB": {"Fe": 2.56}}, "list_of_orders": [{"order": "the ground state's order (spins opposed in none of the Fe1–Fe2 pairs at 2.47 Å, none of the Fe1–Fe1 pairs at 2.51 Å, none of the Fe2–Fe2 pairs at 2.68 Å and all at 2.70 Å)", "energy_meV_per_magnetic_atom": -9.2}, {"order": "parallel spins", "energy_meV_per_magnetic_atom": 0}, {"order": "spins opposed in none of the Fe1–Fe2 pairs at 2.47 Å, all of the Fe1–Fe1 pairs at 2.51 Å, all of the Fe2–Fe2 pairs at 2.68 Å and none at 2.70 Å", "energy_meV_per_magnetic_atom": 80}, {"order": "spins opposed in all of the Fe1–Fe2 pairs at 2.47 Å, none of the Fe1–Fe1 pairs at 2.51 Å, none of the Fe2–Fe2 pairs at 2.68 Å and none at 2.70 Å", "energy_meV_per_magnetic_atom": 302}]}, "structure": {"cell": {"a": 4.184, "b": 8.535, "c": 8.524}, "sites": [["W", "4e", 0, 0.25, 0.1203], ["Fe", "8h", 0, 0.0752, 0.3721], ["Fe", "8h", 0, 0.0838, 0.873], ["Ge", "4e", 0, 0.25, 0.6085]], "relaxed_in": "r²SCAN", "starting_structure": "a calculated one from the Alexandria database"}, "ground_state": {"method": "r²SCAN", "program": "dft", "energy_above_hull_meV_per_atom": 103}, "notes_on_the_results": {"notes": ["By their coarse meshes of k-points, the list's energies can be several meV off.", "Spins are parallel out to 2.60 Å, and opposed in all of the Fe2–Fe2 pairs at 2.84 Å and in none of the Fe1–Fe1 pairs at 2.95 Å. The spins form (010) layers 1.4 to 2.9 Å apart, two up and two down.", "This is the lowest state found from 25 collinear starts. The list's distances and energies, per Fe, are from rougher runs with fewer k-points, on the structure relaxed from parallel spins. With the two compared states relaxed and with the full k-points, this state lies 36 meV per Fe below parallel spins. The list leaves out further states, from +95 up.", "This order ends lower than in the list, after a relaxation that strains the crystal by up to 1.7% and shifts atoms by up to 0.10 Å."]}}